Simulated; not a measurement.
{"formula": "Ta2NbTe6", "space_group": "C2/m", "property": "one free layer's structure and bands, and the energy to peel it off the crystal", "method": {"name": "r²SCAN+rVV10", "program": "dft", "known_error": "In our tests its exfoliation energies lay within the wide scatter of measurements for three crystals and 35% under the one measurement for a fourth, and of gapless layers only graphene has been compared, whose work function it put 0.3 eV too low."}, "notes": ["The layer's values leave out spin–orbit coupling.", "The shortest contact between the crystal's layers is Te–Te.", "The layer was relaxed with about 14 Å of vacuum between its images, keeping its symmetry, and wasn't tested for distortions or unstable vibrations. Its cell is converged to about 0.3% by its stress, with any steps made between relaxations in fixed cells.", "The space group and the ground state are the bulk crystal's, as are the sizes of the errors in the later notes, though their warnings about the method hold for the layer too."], "structure": {"free_layer": {"layer_group_in_its_standard_setting": "c2/m11", "cell": {"a": 3.635, "b": 9.777, "gamma": 100.71}, "columns": ["element", "x", "y", "height_Å"], "atoms": [["Ta", 0.3556, 0.7113, -0.029], ["Ta", 0.6444, 0.2887, 0.029], ["Nb", 0.0, 0.0, 0.0], ["Te", 0.8912, 0.7824, -1.975], ["Te", 0.5515, 0.1031, -1.958], ["Te", 0.2233, 0.4466, -1.499], ["Te", 0.7767, 0.5534, 1.499], ["Te", 0.4485, 0.897, 1.958], ["Te", 0.1088, 0.2176, 1.975]], "relaxed_in": "r²SCAN+rVV10"}, "bulk_crystal": {"cell": {"a": 14.806, "b": 3.68, "c": 9.479, "beta": 111.16}, "sites": [["Ta", "4i", 0.3607, 0, 0.7092], ["Nb", "2a", 0, 0, 0], ["Te", "4i", 0.0059, 0, 0.3066], ["Te", "4i", 0.2953, 0, 0.3802], ["Te", "4i", 0.3515, 0, 0.9849]], "relaxed_in": "r²SCAN+rVV10", "starting_structure": "a calculated one, made by putting other elements into a structure from the Materials Project or the Crystallography Open Database and relaxing it with the learned potential PET-OMat"}}, "values": {"exfoliation_energy_meV_per_Å2": 27.1, "exfoliation_energy_meV_per_atom": 107, "layer_band_gap_eV": 0.0, "layer_states_at_fermi_level_per_eV_per_atom": 0.52, "layer_work_function_eV": 4.97, "layer_magnetic_order": "none", "layer_thickness_between_outermost_nuclei_Å": 3.95, "layer_strain_when_freed_percent": {"least": -1.2, "greatest": -0.9}, "layer_spacing_in_the_crystal_Å": 6.75, "shortest_contact_between_layers_Å": 3.62}, "ground_state": {"method": "r²SCAN+rVV10", "program": "dft", "energy_above_hull_meV_per_atom": 0, "magnetic_order": "none"}, "run_times": {"this_property": ["r²SCAN+rVV10 single point, 15 runs (9 atoms): from 12 s (90 k-points, cell with vacuum) to 65 s (900 k-points) on 16 vCPUs, summing to 9.4 min.", "r²SCAN+rVV10 relaxation in a fixed cell, 5 runs (9 atoms, 90 k-points, cell with vacuum): from 16 s (6 steps) to 30 s (5 steps) on 16 vCPUs, summing to 2.0 min.", "r²SCAN+rVV10 single point with band energies (9 atoms, 90 k-points, bands at 123 k-points, cell with vacuum): 30 s on 16 vCPUs (Intel Xeon).", "Together these used 3.2 vCPU-hours."]}}